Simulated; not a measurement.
{"formula": "U2RuGa8", "space_group": "P4/mmm", "property": "plasma frequency and Fermi velocity", "method": {"name": "r²SCAN", "program": "The DFT code and BoltzTraP2 26.3.1", "known_error": "In our tests on 28 metals, its plasma frequencies missed the measured ones by 13% in the median and were mostly too high, most of all in the magnets Fe and FeSn, at 1.7 and 2.6 times the measured."}, "notes": ["BoltzTraP2 interpolated the bands from 840 irreducible k-points. The sums over the Fermi surface are at 300 K, without spin–orbit coupling. The plasma frequency is Drude's, unscreened. All electrons are taken to have one mean free path λ, which isn't calculated. Correlations that make electrons heavier are left out.", "In reality an actinide's 5f bands are much changed by spin–orbit coupling and by correlation, which are left out, so these figures are only a rough guide wherever those bands reach the Fermi level.", "These are the figures of the magnetic order that is given, and can change much with that order.", "The remaining notes are on the crystal's structure and ground state.", "A partly filled 5f shell has several states in r²SCAN, and a calculation can end in one that is up to 0.1 eV per atom above the lowest, with another gap and another ranking of the magnetic orders. In our tests, r²SCAN's volumes for metals with moments on uranium ran from 4% too small to 7% too large.", "DFT can miss strong correlation in the 5f bands of uranium, so the real states at the Fermi level may be quite different.", "r²SCAN can give a metal moments that are too large, or that the real one lacks, and can choose the wrong order."], "caution": "The crystal's structure or ground state is in some doubt; see the notes after the results.", "values": {"plasma_frequency_eV": 3.16, "rms_fermi_velocity_1e5_m_per_s": 4.62, "resistivity_times_mean_free_path_1e-16_ohm_m2": 25.0, "lowest_plasma_frequency_eV": 2.31, "highest_plasma_frequency_eV": 3.5, "resistivity_times_mean_free_path_along_best_axis_1e-16_ohm_m2": 21.0, "resistivity_times_mean_free_path_along_worst_axis_1e-16_ohm_m2": 40.4}, "structure": {"cell": {"a": 4.277, "c": 11.159}, "sites": [["U", "2g", 0, 0, 0.3082], ["Ru", "1a", 0, 0, 0], ["Ga", "2e", 0, 0.5, 0.5], ["Ga", "2h", 0.5, 0.5, 0.3065], ["Ga", "4i", 0, 0.5, 0.1204]], "relaxed_in": "r²SCAN", "starting_structure": "a measured one from the Crystallography Open Database"}, "ground_state": {"method": "r²SCAN", "program": "dft", "energy_above_hull_meV_per_atom": 0, "magnetic_order": "antiferromagnetic"}, "notes_on_the_results": {"notes": ["The plasma frequency is 3.50 eV in the ab plane and 2.31 along c, with a root mean square of 3.16. On their own k-mesh, these sums have 0.33 states per eV and atom at the Fermi level.", "The resistivity times λ is 21.0 × 10⁻¹⁶ Ω m² in the ab plane and 40.4 along c, with a harmonic mean of 25.0.", "The remaining notes are on the crystal's structure and ground state.", "The ground state's moments on uranium are the spins alone, without the orbital moments that spin–orbit coupling brings. The real moments on uranium, and their order, may be quite different, and in many such metals they vanish."]}, "run_times": {"this_property": ["r²SCAN single point with band energies, 10 runs (22 atoms, 243 k-points, spin-polarised): from 86 s (bands at 30 k-points) to 28 min (bands at 351 k-points) on 16 vCPUs (AMD EPYC), summing to 82 min.", "BoltzTraP2, band interpolation and Boltzmann transport, 5 runs (22 atoms, 16 bands): from 3 s (60 irreducible k-points) to 9 s (840 irreducible k-points) on 4 vCPUs (AMD EPYC), summing to 26 s.", "Together these used 22 vCPU-hours."]}}